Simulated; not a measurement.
{"material": "amorphous B₅₅N₄₅ at 3.008 g/cm³", "family": "covalent amorphous films", "design": {"base": "B", "second": "N", "second_percent": 45, "third": null, "third_percent": 0, "fourth": null, "fourth_percent": 0, "packing": 86}, "method": "VASP, version 6.6.1. Learned potentials (NEP89, and with Si also a NEP fitted to PBEsol) cool six melts of 100 to 155 atoms at the design's density, with springs that keep H₂, N₂ and O₂ from forming, and with Si also keep O from bonding to C or H. Each melt is cooled at four rates, and PET-MAD anneals the lowest in energy of those with no crystallites or stacked layers, so a design can end amorphous only because it was cooled faster. r²SCAN+rVV10 (PAW, one k-point) relaxes each glass's atoms at 0 K, and gives its stresses under strains of 1.5%, in which the potential proposes how the ions follow. Directions in which it slides are pinned, which can raise a modulus and lower κ, and a cell over 1.6 times as stiff as the median is left out. On four cells, r²SCAN gives the spectrum of independent electrons, whose empty bands are raised by HSE06's shift, and a finite field gives ε∞ and the Born charges, for κ. Where those miss their sum rule by over 0.015 e an atom the field is run again, and one that stays over 0.1 is left out. The index is from that ε∞, with the spectrum's dispersion. A cell has no ε∞ where its r²SCAN gap at the field's one k-point is under 0.25 eV, or where ε∞ differs by over 1.4 times between axes, is over 20, or lies far above its own spectrum's sum. Each cell's numbers of atoms are rounded so that it has an even number of electrons. The random starts are fixed, so a design always gives the same cells, and designs a point or two apart often share some.", "check_against_measurements": {"summary": "Against measurements on deposited films, at their measured densities, this method's mean error, and its root-mean-square error in a change, were: Young's modulus 15% high and 31% (9 cases, and 4 with no value); index 31% high and 76% (10 cases, and 7 with no value); dielectric constant κ 4% low and 23% (13 cases, and 1 with no value). Over amorphous materials of all sorts, they were 1% high and 2% for 50 bond lengths, and 1% high and 13% for 53 coordination numbers. The index did no better than predicting no change. No formation energy or thermal conductivity was compared.", "properties": {"Young's modulus": {"bar": "missed, with an error in a change of 31%, against a bar of 22% and 143% for predicting no change", "least_change_taken_as_resolved": "37%"}, "dielectric constant κ": {"bar": "missed, with an error in a change of 23%, against a bar of 15% and 40% for predicting no change", "least_change_taken_as_resolved": "27%"}, "mean bond length": {"bar": "missed, with an error in a change of 2.7% among films, against a bar of 2% and 22% for predicting no change", "least_change_taken_as_resolved": "4%"}, "mean coordination number": {"bar": "missed, with an error in a change of 13% (15% among films), against a bar of 10% and 69% for predicting no change", "least_change_taken_as_resolved": "17%"}}, "failed": {"refractive index": "an error in a change of 76%, against a bar of 3.5% and 18% for predicting no change"}}, "no_result": "Too few cells gave a relaxed glass. 4 of the 6 melts ended with crystallites or stacked layers, and are left out.", "run_times": ["melt and quenches on learned NEPs in LAMMPS, and an anneal on PET-MAD-S 1.6, 6 runs (100 atoms): 4,412 to 5,594 s each on 4 vCPUs (AMD EPYC).", "r²SCAN+rVV10 relaxation in VASP, 2 runs (100 atoms): 307 to 341 s each on 16 vCPUs (AMD EPYC, Intel Xeon).", "r²SCAN response to a field in VASP, 2 runs (100 atoms): 620 to 749 s each on 16 vCPUs (AMD EPYC).", "r²SCAN+rVV10 force constants in VASP, 2 runs (100 atoms): 872 to 970 s each on 16 vCPUs (AMD EPYC, Intel Xeon).", "r²SCAN+rVV10 elastic constants in VASP, 2 runs (100 atoms): 832 to 957 s each on 16 vCPUs (AMD EPYC).", "HSE06 levels in VASP, 2 runs (100 atoms): 41 to 50 s each on 16 vCPUs (AMD EPYC, Intel Xeon).", "r²SCAN optical spectrum in VASP, 2 runs (100 atoms): 208 to 362 s each on 16 vCPUs (AMD EPYC)."]}